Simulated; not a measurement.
{"formula": "NpH2F4", "space_group": "P2/m", "property": "orbital make-up of the electronic states", "method": {"name": "r²SCAN+rVV10, with Löwdin's projections of the states", "program": "our DFT code", "known_error": "In our tests on 61 crystals, our DFT code and VASP agreed within 0.05 eV on a centre and 1 point on a share nine times in ten, but another choice of orbitals often changes a share by 10 to 60% of itself, and typically moves a centre by 0.1 eV, or by 0.3 for an early metal's d and 0.7 for a metal's p."}, "notes": ["Our DFT code projects the states on free atoms' orbitals, made orthogonal by Löwdin's method, and our own script averages over energy, so counts and shares are approximate.", "A shell's centre is the mean energy of the middle 80% of its filled states, over all its element's atoms, and its marks are the means around their 10% and 90% points. Its count includes its share of the bonds, so a formally empty shell has one too.", "What a shell has below the lowest energy that is counted, as in the 2s bands of N, O and F, is left out, so its count can be short.", "Energies are from the valence-band top, and states are counted down to −12 eV. A shell may have gaps between its marks, so its centre is a mean and needn't be a level. Weight in a distant band can pull a mark far out, and the centre too.", "In reality the 5f states of Np are much changed by spin–orbit coupling and by correlation, which are left out, so their figures are only a rough guide.", "The shares of the highest filled and the lowest empty state are means over any states that are degenerate with them. Those within 0.3 eV can differ, since a flatter band nearby can outweigh that state.", "The rest of the states lies in shells that aren't named, such as most elements' outer s, or in no orbital, as between the atoms. Most metals' empty p shells aren't projected on, so their neighbours' counts and shares take in part of that weight.", "The d shell of Np is wide enough to take in part of the neighbours' states, so its weight in the filled states can be too high.", "The remaining notes are on the crystal's structure and ground state.", "A partly filled 5f shell has several states in r²SCAN, and a calculation can end in one that is up to 0.1 eV per atom above the lowest, with another gap and another ranking of the magnetic orders.", "The ground state's moments on neptunium are the spins alone, without the orbital moments that spin–orbit coupling brings. The real moments on neptunium, and their order, may be quite different, or they may vanish.", "r²SCAN puts the filled 5f levels of neptunium too high and the empty ones too low, so the real gap may be much wider than r²SCAN's, as it was by 1.5 to 2 eV in our tests of three dioxides.", "With spin–orbit coupling a gap in r²SCAN+rVV10 is usually too narrow, so it needn't be nearer the real one than the gap without.", "r²SCAN+rVV10 can choose the wrong magnetic order, or give one to a crystal that really has none."], "caution": "The crystal's structure or ground state is in some doubt; see the notes after the results.", "values": {"filled_shells": {"Np 6d": {"electrons_per_atom": 1.1, "centre_eV": -5.38, "lower_mark_eV": -5.9, "upper_mark_eV": -4.2}, "Np 5f": {"electrons_per_atom": 3.6, "centre_eV": -0.92, "lower_mark_eV": -4.4, "upper_mark_eV": -0.2}, "H 1s": {"electrons_per_atom": 1.0, "centre_eV": -3.06, "lower_mark_eV": -4.1, "upper_mark_eV": -2.8}, "F 2p": {"electrons_per_atom": 5.4, "centre_eV": -4.27, "lower_mark_eV": -5.6, "upper_mark_eV": -3.2}}, "shares_within_0.3_eV_of_the_valence_band_top_percent": {"Np 5f": 90, "F 2p": 8, "the rest": 1}, "shares_within_0.3_eV_of_the_conduction_band_bottom_percent": {"Np 5f": 94, "F 2p": 5, "the rest": 1}, "shares_of_the_highest_filled_state_percent": {"Np 5f": 84, "F 2p": 15, "the rest": 1}, "shares_of_the_lowest_empty_state_percent": {"Np 5f": 95, "F 2p": 4, "the rest": 1}, "other_spins_edge_below_the_valence_band_top_eV": 2.75, "other_spins_edge_above_the_conduction_band_bottom_eV": 1.04, "top_and_bottom_have_opposite_spins": false}, "structure": {"cell": {"a": 3.854, "b": 3.82, "c": 7.188, "beta": 93.77}, "sites": [["Np", "1a", 0, 0, 0], ["H", "2n", 0.4582, 0.5, 0.5452], ["F", "2m", 0.5029, 0, 0.8311], ["F", "2n", -0.0289, 0.5, 0.169]], "relaxed_in": "r²SCAN+rVV10", "starting_structure": "a calculated one from the Alexandria database"}, "ground_state": {"method": "r²SCAN+rVV10", "program": "our DFT code", "energy_above_hull_meV_per_atom": 113, "magnetic_order": "ferromagnetic", "kind_of_order_is_decided_in_this_method": false}, "notes_on_the_results": {"notes": ["The remaining notes are on the crystal's structure and ground state.", "The magnetic order is undecided, since the lowest states are too close to rank with confidence."]}, "run_times": {"this_property": ["Our DFT code, r²SCAN+rVV10 single point with density of states (7 atoms, 196 k-points, 1,800-point k-mesh for the density of states, spin-polarised): 43 s on 16 vCPUs (Intel Xeon)."]}}